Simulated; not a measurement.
{"formula": "La2CoScO6", "space_group": "Fm-3m", "property": "phonon spectrum", "method": {"name": "harmonic phonons by finite displacements in r²SCAN+U", "program": "Our DFT code for the forces and phonopy 4.13 for the interpolation, with our own scripts for the force constants and sums", "known_error": "In our tests of r²SCAN, 11 of 136 crystals with a measured structure had an imaginary mode, and in 7 crystals whose lowest mode was at 20i to 73i cm⁻¹, VASP's lay within 9 cm⁻¹ of it."}, "notes": ["The force constants are from frozen waves at 6 distinct wavevectors, on a superlattice that is at least 15 Å across.", "The LO–TO splitting is from Born charges and ε∞ found by perturbation theory in our DFT code with r²SCAN+U.", "The zone's boundary is listed only where a wave doubles the cell.", "The dispersion's lines are in the reciprocal axes of the conventional cell, and run from Γ up to the wave that doubles the primitive cell. A point with * is interpolated, which is least sure for the lowest branches, and can make a real mode imaginary. At ζ = 0 the longitudinal modes have their shift for that direction.", "A negative frequency is an imaginary one.", "The remaining notes are on the crystal's structure and ground state.", "In a compound of low-spin Fe, Co or Ni without moments, the gap in r²SCAN+U can be too wide as well as too narrow."], "caution": "Some of these results are doubtful; see the notes after them.", "structure": {"cell": {"a": 7.802}, "sites": [["La", "8c", 0.25, 0.25, 0.25], ["Co", "4a", 0, 0, 0], ["Sc", "4b", 0.5, 0.5, 0.5], ["O", "24e", 0.2408, 0, 0]], "relaxed_in": "r²SCAN+U (U = 2.3 eV on Co)", "starting_structure": "a calculated one from the Alexandria database"}, "values": {"has_imaginary_modes": true, "most_imaginary_frequency_cm-1": -198, "most_imaginary_at": "Γ", "highest_frequency_cm-1": 813, "optical_frequencies_at_gamma_cm-1": [-198, -198, -198, 75, 75, 75, 95, 95, 95, 253, 253, 253, 347, 347, 347, 397, 397, 397, 435, 435, 435, 655, 655, 655, 673, 673, 813], "frequencies_at_zone_boundary_cm-1": {"X": [-165, 55, 55, 60, 75, 75, 167, 167, 188, 231, 231, 264, 264, 268, 294, 297, 297, 298, 348, 348, 450, 450, 454, 509, 651, 653, 653, 675, 750, 789], "L": [-62, 52, 52, 86, 86, 102, 102, 102, 124, 130, 130, 190, 290, 306, 316, 316, 331, 331, 364, 364, 418, 418, 462, 480, 664, 664, 678, 678, 786, 800]}, "dispersion_cm-1": {"(ζ, 0, 0)": {"ζ = 0": [-198, -198, -198, 0, 0, 0, 75, 75, 95, 95, 95, 206, 253, 253, 253, 347, 347, 397, 397, 397, 407, 435, 435, 457, 655, 655, 673, 673, 763, 813], "ζ = 1/2": [-182, -73, -73, 55, 55, 81, 94, 94, 123, 123, 139, 251, 262, 262, 277, 340, 340, 344, 368, 368, 428, 444, 444, 482, 654, 654, 670, 674, 762, 804], "ζ = 1": [-165, 55, 55, 60, 75, 75, 167, 167, 188, 231, 231, 264, 264, 268, 294, 297, 297, 298, 348, 348, 450, 450, 454, 509, 651, 653, 653, 675, 750, 789]}, "(ζ, ζ, 0)": {"ζ = 0": [-198, -198, -198, 0, 0, 0, 75, 75, 95, 95, 95, 206, 253, 253, 253, 347, 347, 397, 397, 397, 407, 435, 435, 457, 655, 655, 673, 673, 763, 813], "ζ = 1/2": [-76, -24, 59, 63, 80, 84, 99, 111, 132, 134, 160, 239, 249, 273, 304, 333, 334, 340, 370, 384, 401, 417, 476, 481, 653, 664, 673, 678, 775, 798], "ζ = 1": [-165, 55, 55, 60, 75, 75, 167, 167, 188, 231, 231, 264, 264, 268, 294, 297, 297, 298, 348, 348, 450, 450, 454, 509, 651, 653, 653, 675, 750, 789]}, "(ζ, ζ, ζ)": {"ζ = 0": [-198, -198, -198, 0, 0, 0, 75, 75, 95, 95, 95, 206, 253, 253, 253, 347, 347, 397, 397, 397, 407, 435, 435, 457, 655, 655, 673, 673, 763, 813], "ζ = 1/4*": [-158, -134, -134, 58, 58, 92, 92, 94, 111, 112, 112, 222, 231, 280, 280, 344, 344, 367, 382, 382, 427, 427, 436, 472, 658, 658, 675, 675, 765, 811], "ζ = 1/2": [-62, 52, 52, 86, 86, 102, 102, 102, 124, 130, 130, 190, 290, 306, 316, 316, 331, 331, 364, 364, 418, 418, 462, 480, 664, 664, 678, 678, 786, 800]}}, "density_of_states": {"bin_width_cm-1": 50, "percent_of_modes": [2, 14, 9, 6, 5, 7, 11, 7, 6, 6, 0, 0, 0, 13, 0, 6, 1], "percent_imaginary": 5.0}, "mean_frequency_cm-1": null, "zero_point_energy_meV_per_atom": null, "vibrational_entropy_J_per_K_mol_atoms": null, "isochoric_heat_capacity_J_per_K_mol_atoms": null}, "ground_state": {"method": "r²SCAN+U", "program": "our DFT code", "energy_above_hull_meV_per_atom": 44, "magnetic_order": "none"}, "notes_on_the_results": {"notes": ["There are imaginary modes at 6 of the 6 wavevectors that were calculated. The lowest calculated mode is 198i cm⁻¹ at Γ. It has 100% of its kinetic energy on O. O moves furthest. So the crystal would distort at 0 K, unless zero-point motion prevents it. Heat can make such a structure stable, which harmonic phonons can't show.", "The optical frequencies at Γ are without the shift of the longitudinal modes, which takes none above the highest.", "The sums over the modes don't count as values, since they need every mode to be real. With every imaginary mode, which is 5.0% of all, taken as a real one of the same size, the sums over the zone give a mean frequency of 333 cm⁻¹, a zero-point energy of 61.9 meV per atom, and at 298 K an entropy of 23.6 and a heat capacity of 19.5 J/(K·mol of atoms). The lowest gap in the spectrum runs from 509 to 651 cm⁻¹.", "The remaining notes are on the crystal's structure and ground state.", "The crystal lies 44 meV per atom above another structure of this formula, one from our own calculations in space group P2_1/c."]}, "run_times": {"this_property": ["Our DFT code, r²SCAN+U single point, 13 runs: from 8 s (10 atoms, 128 k-points) to 85 s (20 atoms, 64 k-points) on 4 vCPUs (Intel Xeon), summing to 11 min.", "Our DFT code, r²SCAN+U single point, 12 runs (40 atoms, 32 k-points): 14 to 65 s each on 16 vCPUs, summing to 7.8 min.", "Our DFT code, r²SCAN+U DFPT permittivity and Born charges with their ground state (10 atoms, 4×4×4 k-mesh, further k-points of its own for the field's response): 29 s on 4 vCPUs (Intel Xeon).", "phonopy, phonon spectrum and thermal properties from given force constants (10 atoms): 2 s on 4 vCPUs (AMD EPYC).", "phonopy, phonon density of states from given force constants (10 atoms): 2 s on 4 vCPUs (AMD EPYC).", "phonopy, phonon dispersion from given force constants (10 atoms): 1 s on 4 vCPUs (AMD EPYC).", "Together these used 2.9 vCPU-hours."]}}